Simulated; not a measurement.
{"formula": "VPt3Zn2", "space_group": "P4/mmm", "property": "magnetic moments under pressure", "method": {"name": "r²SCAN, from cells of slightly less and more volume with the shape and atoms relaxed, at 0 K", "program": "dft", "known_error": "In our tests of r²SCAN on three strongly magnetic metals, the net moment's fall with pressure was within 12% of the measured one in two of them, but three times too small in YFe₂, and in 29 crystals whose d ln m/d ln V was 1 or more, another meta-GGA found no magnetic order in half, and typically differed by a factor of two in the rest."}, "notes": ["The values leave out spin–orbit coupling.", "The remaining notes are on the crystal's structure and ground state.", "r²SCAN can give a metal moments that are too large, or that the real one lacks, and can choose the wrong order."], "caution": "The crystal's structure or ground state is in some doubt; see the notes after the results.", "structure": {"cell": {"a": 2.82, "c": 10.772}, "sites": [["V", "1a", 0, 0, 0], ["Pt", "1d", 0.5, 0.5, 0.5], ["Pt", "2h", 0.5, 0.5, 0.1695], ["Zn", "2g", 0, 0, 0.3375]], "relaxed_in": "r²SCAN", "starting_structure": "a calculated one from the Alexandria database"}, "values": {"log_moment_slope_with_log_volume": 1.63, "hydrostatic_bulk_modulus_GPa": 201}, "ground_state": {"method": "r²SCAN", "program": "dft", "energy_above_hull_meV_per_atom": 8, "magnetic_order": "antiferromagnetic"}, "notes_on_the_results": {"notes": ["With 2% less and more volume (steps of 0.02 in ln V), and the shape and atoms relaxed, in the same magnetic order, the pressure changes by +4.21 and −3.81 GPa, which is a bulk modulus of 201 GPa. Each 1% of volume changes a by 0.34% and c by 0.33%.", "The integral of the spin density's size, which is 0.32 μB per atom, changes by −3.29% when squeezed and by +3.23% when stretched, so d ln m/d ln V is 1.63.", "The remaining notes are on the crystal's structure and ground state.", "In its magnetic order, a distortion strains the crystal by up to 0.2%, which is averaged out in the structure that is given."]}, "run_times": {"this_property": ["r²SCAN relaxation in a fixed cell, 6 runs (12 atoms, 486 k-points, spin-polarised): from 24 s (2 steps) to 36 s (4 steps) on 16 vCPUs (AMD EPYC), summing to 3.1 min."]}}